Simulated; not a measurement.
{"formula": "ZnSe", "space_group": "P6_3mc", "property": "doping limits", "method": {"name": "r²SCAN supercells of the charged native defects, at one k-point, corrected for their size, and set against HSE06's band edges", "program": "VASP 6.6.1, with our DFT code for the band edges and the permittivity, and pydefect 0.10.1 for the correction", "known_error": "Where two crystals' limits differed by 0.75 eV or more, the one with the lower value had reached the higher measured carrier density in 26 of 26 p-type pairs, mostly against three oxides, and 36 of 47 n-type ones, and in wide gaps the limits can be too hopeful by 0.7 eV or more."}, "notes": ["The limits are from vacancies of Zn and Se; interstitial Zn and Se; the antisites Se on Zn and Zn on Se. Net charges are in brackets, with any spin. With its electrons paired, each is taken at its usual charges, or, if it has none, at growing charges of both signs, up to one that is too great for it, and beyond 4 only as far as its ions' full charges lead. Unpaired electrons are tried where one of those states has a level for them. A listed state needn't be the defect's stable one anywhere in the gap, and at a high charge may include carriers that the host traps beside it. The supercell has 48 atoms, and its images lie 10.4 Å apart. There, at one mean-value k-point, away from Γ, VASP relaxed 31 defect structures with PBEsol, and then, with r²SCAN, each defect's best at each charge that it held. A relaxation stops, often at its first step in the second functional, once it is predicted to gain under 4 meV more in the first or 8 meV in the second, and that gain is counted. One that runs out of steps may have up to 50 meV left. The size correction (after Kumagai and Oba) uses a static permittivity of 9.1 to 9.6 by axis.", "A limit is the Fermi level at which the first of these native defects costs nothing, and says nothing of whether a dopant dissolves or is shallow.", "The remaining notes are on the crystal's structure and ground state.", "The gap in r²SCAN is typically 20 to 30% too narrow, by our tests."], "caution": "Some of these results are doubtful; see the notes after them.", "structure": {"cell": {"a": 4, "c": 6.57}, "sites": [["Zn", "2b", "1/3", "2/3", 0], ["Se", "2b", "1/3", "2/3", 0.374]], "relaxed_in": "r²SCAN", "starting_structure": "a measured one from the Crystallography Open Database"}, "values": {"host_band_gap_eV": 2.46, "p_type_limit_above_valence_band_eV": -0.6, "n_type_limit_below_conduction_band_eV": -0.08, "growth_for_these_limits": "the best for each doping"}, "ground_state": {"method": "r²SCAN", "program": "our DFT code", "energy_above_hull_meV_per_atom": 0, "magnetic_order": "none"}, "notes_on_the_results": {"notes": ["Aligned by the mean electrostatic potential, HSE06's valence-band top lies 0.33 eV below r²SCAN's, and its conduction-band bottom 0.21 eV above r²SCAN's, whose gap is 1.92 eV with the supercell's settings. The chemical potentials are bounded by the crystal's competing phases, calculated in our DFT code with r²SCAN at 0 K. Any lower form of its own formula is ignored.", "p-type limit: −0.60 eV, counted from the valence-band top into the gap, and so inside the band. Only with the Fermi level there would the Se vacancy (2+) and Se on Zn (2+) cost nothing. This is in the growth that favours p-type doping most, with chemical potentials, counted from the elements at 0 K, of −1.61 eV for Zn and −0.08 eV for Se.", "In that growth, with the Fermi level at the valence-band top, the formation energies, in the order in which the donors would pin it, are 1.19 eV for the Se vacancy (2+), 1.19 eV for Se on Zn (2+), 1.23 eV for interstitial Zn (2+), 4.71 eV for Zn on Se (4+), 4.03 eV for Zn on Se (3+, spin 1/2), 1.35 eV for Se on Zn (+, spin 1/2), 3.43 eV for Zn on Se (2+), 2.62 eV for interstitial Zn (+, spin 1/2) and 4.66 eV for Zn on Se (+, spin 1/2). Where a defect costs more at a greater charge, by these energies it never takes that charge with the Fermi level in the gap. Around the Se vacancy (2+), its 4 nearest Zn (at first 2.45 Å away) move about 0.6 Å outwards.", "n-type limit: −0.08 eV, counted from the conduction-band bottom into the gap, and so inside the band. Only with the Fermi level there would the Zn vacancy (2−) cost nothing. In a gap this wide, the error in that edge leaves it open whether n-type doping is hindered. This is in the growth that favours n-type doping most, with chemical potentials, counted from the elements at 0 K, of 0.00 eV for Zn and −1.69 eV for Se, in equilibrium with elemental Zn.", "In that growth, with the Fermi level at the conduction-band bottom, the formation energies, in the order in which the acceptors would pin it, are 0.16 eV for the Zn vacancy (2−), 1.82 eV for the Se vacancy (2−), 2.86 eV for the Se vacancy (3−, spin 1/2), 3.78 eV for Zn on Se (3−, spin 1/2), 2.64 eV for Zn on Se (2−), 5.62 eV for Zn on Se (4−), 4.15 eV for interstitial Se (2−), 2.10 eV for the Zn vacancy (−, spin 1/2), 2.16 eV for the Se vacancy (−, spin 1/2), 2.49 eV for Zn on Se (−, spin 1/2) and 4.78 eV for interstitial Se (−, spin 1/2). Where a defect costs more at a greater charge, by these energies it never takes that charge with the Fermi level in the gap. Around the Zn vacancy (2−), its 4 nearest Se (at first 2.45 Å away) move about 0.1 Å inwards.", "HSE06 often falls short in a gap this wide. DD-RSH-CAM, a hybrid whose exact exchange follows the crystal's screening in r²SCAN, puts the band edges 3.1 eV apart, by our DFT code and without spin–orbit coupling. With its edges in place of HSE06's, the same defects would give a p-type limit of −0.29 eV and an n-type limit of 0.27 eV. In our tests on four oxides and nitrides, published n-type limits lay within about 0.2 eV of DD-RSH-CAM's, and three p-type ones between the two hybrids'.", "Se on Zn (4+) and Se on Zn (3+) are left out, since each doesn't hold that charge here, and takes electrons from the valence band or from distant atoms. Whether a defect holds a charge was tested only in PBEsol or r²SCAN, so a state that is left out might be held with the Fermi level between r²SCAN's band edge and HSE06's. The p-type limit lies beyond r²SCAN's own band edge, so such a state could pin the Fermi level sooner. A hole or an electron in a wide orbital that is made of a band's own states is taken to move with that band's edge from r²SCAN to HSE06. The formation energies above include that change, which is 0.33 eV for the Zn vacancy (−, spin 1/2) and 0.43 eV for Zn on Se (4−).", "Another form of this crystal is 4 meV per atom lower, so this one may be unstable to a distortion that this supercell can't hold."]}, "run_times": {"this_property": ["Our DFT code, r²SCAN single point (4 atoms, 144 k-points): 6 s on 4 vCPUs (AMD EPYC).", "Our DFT code, HSE06 single point (4 atoms, 144 k-points): 9 s on 16 vCPUs (AMD EPYC).", "Our DFT code, r²SCAN single point with band energies (4 atoms, 245 k-points, bands at 4 k-points): 7 s on 4 vCPUs (AMD EPYC).", "Our DFT code, r²SCAN DFPT Γ-point phonons, permittivity and Born charges with their ground state (4 atoms, 196 k-points, further k-points of its own for the field's response): 37 s on 4 vCPUs (AMD EPYC).", "pydefect, finite-size charge corrections, 51 runs: 2 to 3 s each on 4 vCPUs, summing to 2.0 min.", "Our DFT code, r²SCAN DFPT permittivity and Born charges with their ground state (4 atoms, 196 k-points, further k-points of its own for the field's response): 24 s on 4 vCPUs (AMD EPYC).", "Our DFT code, RPA@r²SCAN dielectric matrix at one q-point with its ground state (4 atoms, 2×2×2 k-mesh, 817 empty bands, 150 eV screening cutoff): 24 s on 4 vCPUs (Intel Xeon).", "Our DFT code, DD-RSH-CAM single point (4 atoms, 144 k-points): 19 s on 16 vCPUs (AMD EPYC).", "Its runs, timed or not, include those on the perfect crystal, and any on an element, but not those behind its hull of competing phases."]}}